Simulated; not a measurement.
{"formula": "YCr2Si2", "space_group": "I4/mmm", "property": "magnetic ground state among collinear orders", "method": {"name": "r²SCAN", "program": "dft", "known_error": "On metals of V to Ni other than oxides and halides in our tests, it told rightly whether a magnet has a net moment or is an antiferromagnet in 82 of 96, made strong magnets' net moments 14% too large on average, and gave moments to 13 of 22 that have no magnetic order. Its competing phases and elements may have used one too. Put on one zero, their energies agreed within 0.13 meV per atom in nine of ten, but about one magnetic run in fifty ended in another state."}, "notes": ["The moments are spins alone, and a site's is that within a sphere whose radius is about 0.4 of its atom's shortest bond.", "r²SCAN can give a metal moments that are too large, or that the real one lacks, and can choose the wrong order.", "r²SCAN's large moments on Cr made several metals' volumes over 5% too large in our tests."], "caution": "Some of these results are doubtful; see the notes after them.", "values": {"magnetic_order": "antiferromagnetic", "kind_of_order_is_decided_in_this_method": true, "net_moment_μB_per_formula_unit": 0.0, "site_moments_μB": {"Cr": [2.89, -2.89]}, "list_of_orders": [{"order": "the ground state's order (spins opposed in all of the Cr–Cr pairs at 2.86 Å and all at 5.30 Å)", "energy_meV_per_magnetic_atom": -308}, {"order": "spins opposed in all of the Cr–Cr pairs at 2.86 Å and none at 5.30 Å", "energy_meV_per_magnetic_atom": -141}, {"order": "spins opposed in half of the Cr–Cr pairs at 2.86 Å and none at 5.30 Å", "energy_meV_per_magnetic_atom": -90}, {"order": "spins opposed in half of the Cr–Cr pairs at 2.86 Å and half at 5.30 Å", "energy_meV_per_magnetic_atom": -43}, {"order": "parallel spins", "energy_meV_per_magnetic_atom": 0}]}, "structure": {"cell": {"a": 3.981, "c": 10.702}, "sites": [["Y", "2a", 0, 0, 0], ["Cr", "4d", 0, 0.5, 0.25], ["Si", "4e", 0, 0, 0.3886]], "relaxed_in": "r²SCAN", "starting_structure": "a calculated one from the Materials Project"}, "ground_state": {"method": "r²SCAN", "program": "dft", "energy_above_hull_meV_per_atom": 0}, "notes_on_the_results": {"notes": ["By their coarse meshes of k-points, the list's energies can be several meV off.", "Spins are opposed in all of the Cr–Cr pairs at 2.82 Å and in none at 3.98 Å. The spins form alternating (101) layers, 1.9 Å apart.", "This is the lowest state found from nine collinear starts. The list's distances and energies, per Cr, are from rougher runs with fewer k-points, on the structure relaxed from parallel spins. With the two compared states relaxed and with the full k-points, this state lies 331 meV per Cr below parallel spins. The list leaves out further states, from −28 up."]}}